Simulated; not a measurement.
{"material": "amorphous Ta₀.₆Mg₀.₄O₁.₉ on Si", "family": "amorphous insulators on silicon, germanium and other cubic channels", "design": {"channel": "Si", "host": "Ta", "guest": "Mg", "share": 0.4, "nitrogen": 0}, "what": "band alignment of amorphous Ta₀.₆Mg₀.₄O₁.₉ and Si(001), as the mean of 10 stacks", "method": "A stack is periodic, with two abrupt interfaces on Si(001), and has no native oxide, interlayer, hydrogen or fixed charge. The insulator has just enough extra anions to take the electrons of the faces' cut bonds. The insulator was melted and quenched between the faces by the learned potential PET-MAD, with every mass set to 25 u, under restraints that keep the channel whole, its back bonds free of anions, the anions apart and the film unpolarised. Then r²SCAN relaxed it for up to about eight steps at one k-point, with the channel's inner planes held, and lined up the two sides by the potentials at their atoms. The insulator's edges are medians over 6 cells of the glass alone, which PET-MAD quenched and r²SCAN relaxed. They are from PBE0 with 1/ε∞ of exact exchange, in one snapshot of PET-MAD's zero-point and 300 K vibrations. The channel's edges are HSE06's at r²SCAN's lattice, with the valence edge raised as spin–orbit coupling raises r²SCAN's. The code is our DFT code, but for the channel's lattice and spin–orbit shift and the glass's ε∞, which are VASP's. The optical permittivity is from r²SCAN in VASP.", "check_against_measurements": {"summary": "This method failed its check, against internal photoemission from one group on 12 channels and photoemission from seven groups on silicon. Between channels, a change in the insulator's conduction edge over the channel's valence edge was 0.68 eV off (root mean square), where 0.5 was allowed and predicting no change gives 0.70. A change of insulator was 0.69 eV off for electrons, against 0.64, and 0.87 for holes, against 0.92. Without silica, both were about twice as far off as predicting no change. Against internal photoemission, the conduction edges of insulators other than silica lay 0.5 eV too low on silicon, on average, and 0.5 eV too high on germanium. Barriers for holes were 0.7 eV too high on average, and Al₂O₃'s and HfO₂'s on silicon 0.9 to 2.3 eV too high. Nine of the alloy channels weren't compared, SiGe among them. The channel's gap, which the barrier for electrons subtracts, is unchecked, as are the density, the permittivity and the bonds.", "properties": {}}, "caveats": ["The potential feels no long-range field, and it sets where the ions near the interface end up, and so the interface's dipole. Melting eight pairs again in r²SCAN moved their mean barriers by up to 0.7 eV, and the standard errors leave that out.", "A stack has a gap if r²SCAN gives it over 0.3 eV at its one k-point. The others are averaged in, and the mean is unsound if they are the majority.", "By our own rule, a cell is partly crystallised if its cations' strongest Bragg peak is over half a perfect crystal's. Glassy ones have 0.15 to 0.4 of it, and some lie between.", "The hybrid's gaps of these glasses can miss those of real films by about 2 eV either way. Silica's is 9.9 eV against a measured 8.9 (Afanas'ev and Stesmans, 2000)."], "against_photoemission": "This very pair wasn't compared. In the check's Ta₂O₅ on Si, the barrier for holes is 0.53 eV above one group's measured value. This design may miss by another amount.", "percent_of_stacks_with_a_gap": 90.0, "channel_gap_ev": 1.117, "values": {"electron_barrier_ev": 1.12, "hole_barrier_ev": 4.038, "insulator_gap_ev": 6.275, "density_g_cm3": 6.147, "optical_permittivity": 3.558}, "standard_errors_of_sampling": {"electron_barrier_ev": 0.201, "hole_barrier_ev": 0.147, "insulator_gap_ev": 0.168, "density_g_cm3": 0.108, "optical_permittivity": 0.055}, "standard_deviation_between_stacks_ev": 0.434, "with_the_glass_edges_from": {"r2scan": {"electron_barrier_ev": 0.177, "hole_barrier_ev": 2.871}, "hse06": {"electron_barrier_ev": 0.545, "hole_barrier_ev": 3.584}, "dielectric_dependent_pbe0_at_rest": {"electron_barrier_ev": 1.003, "hole_barrier_ev": 4.188}}, "partly_crystallised_but_counted_with_the_rest": {"stacks": "0 of 10", "cells_of_the_glass": "0 of 6"}, "definitions": "The barrier for holes is the channel's valence edge less the insulator's, and that for electrons is the insulator's conduction edge less the channel's. By our own rule, the glass's valence edge passes over one filled level for every 20 anions, which in oxides usually puts it 0.2 to 0.7 eV under the highest, and with nitrogen can put it further. Its conduction edge passes over up to as many empty levels that are spread over fewer than ten atoms.", "run_times": ["r²SCAN and HSE06 on the channel's crystal in our DFT code (8 atoms): 26 s on 16 vCPUs (Intel Xeon).", "melt, quench and vibrations of the glass with PET-MAD, 6 runs (107 atoms): 2,184 to 2,443 s each on 4 vCPUs (AMD EPYC).", "r²SCAN relaxation of the glass in our DFT code, 6 runs (107 atoms): 145 to 549 s each on 16 vCPUs (AMD EPYC, Intel Xeon).", "levels of the glass in our DFT code, once with HSE06 and twice with dielectric-dependent PBE0, 6 runs (107 atoms): 219 to 254 s each on 16 vCPUs (AMD EPYC).", "melt and quench of the insulator on the channel with PET-MAD, 10 runs (220 atoms): 977 to 1,294 s each on 16 vCPUs (AMD EPYC).", "r²SCAN relaxation of the stack in our DFT code, 10 runs (220 atoms): 113 to 414 s each on 16 vCPUs (AMD EPYC, Intel Xeon)."]}